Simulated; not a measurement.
{"formula": "C22H36N6NiO2S4", "space_group": "P-1", "property": "spin–orbit splittings at the band edges", "method": {"name": "r²SCAN with spin–orbit coupling", "program": "dft", "known_error": "In our tests on 11 semiconductors with no atom heavier than tellurium, r²SCAN's split-off energies were typically 5% under the measured ones (in Carrier and Wei, arXiv:cond-mat/0403409), while its gaps are usually too narrow, and its spin splittings have had only one test against measurement (Sakano et al., arXiv:1205.3005)."}, "notes": ["The bands, and so the gap, were made self-consistent with spin–orbit coupling, with no atom moved.", "The crystal has an inversion, which with time reversal keeps every level twofold, so no band's spins are split.", "Coordinates of k are in the reciprocal axes of the conventional cell."], "caution": "The crystal's structure or ground state is in some doubt; see the notes after the results.", "values": {"r²SCAN_gap_without_the_coupling_eV": 1.34, "r²SCAN_gap_with_the_coupling_eV": 1.33, "valence_top_at": "zone-boundary point k = (0.5, 0, 0.5)", "conduction_bottom_at": "zone-boundary point k = (0, 0.5, 0.5)", "valence_spin_splitting_meV": 0, "valence_spin_splitting_coefficient_α_eV_Å": 0, "conduction_spin_splitting_meV": 0, "conduction_spin_splitting_coefficient_α_eV_Å": 0}, "structure": {"cell": {"a": 8.043, "b": 9.01, "c": 10.463, "alpha": 75.1, "beta": 64.55, "gamma": 88.66}, "sites": [["N", "2i", 0.3163, 0.6226, 0.5462], ["N", "2i", 0.4251, 0.082, 0.244], ["N", "2i", 0.4638, 0.7743, 0.0458], ["H", "2i", -0.0191, 0.229, 0.52], ["H", "2i", 0.0298, 0.2243, 0.2682], ["H", "2i", 0.0981, 0.4709, 0.5821], ["H", "2i", 0.052, 0.0427, 0.3669], ["H", "2i", 0.1019, 0.2763, 0.0454], ["H", "2i", 0.1077, 0.4919, 0.7432], ["H", "2i", 0.1581, 0.5639, 0.9648], ["H", "2i", 0.1817, 0.3515, 0.3859], ["H", "2i", 0.2147, 0.4976, 0.1142], ["H", "2i", 0.2017, 0.1666, 0.4856], ["H", "2i", 0.2634, 0.38, 0.6372], ["H", "2i", 0.2928, 0.3311, 0.8741], ["H", "2i", 0.2764, 0.7314, 0.7107], ["H", "2i", 0.4768, 0.8034, 0.5434], ["H", "2i", 0.3921, 0.5538, 0.9323], ["H", "2i", 0.4158, 0.7119, 0.1576], ["H", "2i", 0.4629, 0.7837, 0.3511], ["H", "2i", 0.4715, 0.6224, 0.6642], ["Ni", "1a", 0, 0, 0], ["C", "2i", 0.1159, 0.1619, 0.3166], ["C", "2i", 0.1203, 0.2318, 0.4337], ["C", "2i", 0.1897, 0.4833, 0.6316], ["C", "2i", 0.244, 0.3309, 0.9891], ["C", "2i", 0.2521, 0.4961, 1.001], ["C", "2i", 0.306, 0.1602, 0.1986], ["C", "2i", 0.3405, 0.8506, 0.0058], ["C", "2i", 0.3893, 0.6989, 0.6207], ["C", "2i", 0.3599, 0.2345, 0.0511], ["C", "2i", 0.3714, 0.6753, 0.402], ["C", "2i", 0.4037, 0.924, 0.853], ["O", "2i", 0.3264, 0.6102, 0.3284], ["S", "2i", 0.1195, 0.8558, 0.1306], ["S", "2i", 0.2459, 0.0187, 0.7977]], "relaxed_in": "r²SCAN+rVV10", "starting_structure": "a measured one from the Crystallography Open Database"}, "ground_state": {"method": "r²SCAN+rVV10", "program": "dft", "energy_above_hull_meV_per_atom": 136, "magnetic_order": "none"}, "notes_on_the_results": {"notes": ["Without the coupling, neither edge is a threefold level that lies clear of the other bands, so no split-off energy is given.", "The remaining notes are on the crystal's structure and ground state.", "The crystal's relaxation moved far from the starting structure.", "Its volume ends 6% smaller than in the measured structure from which it began. The calculation leaves out thermal and zero-point expansion.", "In our tests on crystals of molecules, so narrow a gap in r²SCAN+rVV10 was typically 40 to 50% narrower than HSE06's."]}, "run_times": {"this_property": ["r²SCAN single point, 2 runs (71 atoms): 11 s (18 k-points) and 26 s (64 k-points) on 16 vCPUs (Intel Xeon).", "r²SCAN single point with band energies, 2 runs (71 atoms, 18 k-points): 26 s (bands at 30 k-points) and 56 s (bands at 76 k-points) on 16 vCPUs (Intel Xeon).", "r²SCAN+SOC single point with band energies (71 atoms, 18 k-points, with a search for the band edges over many further k-points): 43 s on 16 vCPUs (Intel Xeon).", "Together these used 43 vCPU-minutes."]}}